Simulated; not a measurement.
{"formula": "AgAsS3", "space_group": "Pnma", "property": "relaxed structure and formation energy", "method": {"name": "r²SCAN+rVV10", "program": "dft", "known_error": "On layered crystals in our tests, it missed measured formation enthalpies by 0.08 eV per atom and volumes by 1.9% on average. Its competing phases and elements may have used any of our builds. Put on one zero, their energies agreed within 0.13 meV per atom in nine of ten, but about one magnetic run in fifty ended in another state."}, "notes": ["A learned potential took the relaxation's first steps, and DFT finished it. No distortion of lower symmetry was looked for, except any that an order of spins or orbitals brings, so the crystal may be unstable against one.", "The hull is built from a list of measured and predicted phases of these elements, in the same method. Most of those were relaxed by a learned potential and then loosely by DFT, which in a few left the potential's cell as it was.", "In our tests the cohesive energies of 22 transition metals missed by 0.4 eV per atom on average, and a compound carries its elements' errors in proportion.", "A label such as S1 counts that element's sites, in the structure's order.", "The formation energy is relative to fcc Ag, grey As and orthorhombic S₈.", "r²SCAN+rVV10 puts Cu's and Ag's filled d levels too high, so such a compound's gap is typically 0.6 to 1.1 eV too narrow, and can close."], "values": {"formation_energy_eV_per_atom": -0.009, "energy_above_hull_meV_per_atom": 133, "cohesive_energy_eV_per_atom": 3.1, "band_gap_eV": 1.36, "gap_is_direct": false, "least_direct_gap_eV": 1.4, "density_g_per_cm3": 3.81, "volume_Å3_per_atom": 24.3, "magnetic_order": "none", "dimensions_of_bonding": 2, "is_polar": false, "nearest_neighbours_Å": {"S–S": 2.09, "As–S": 2.22, "Ag–S": 2.42}, "neighbours": {"Ag": "4 S (2 at 2.42 and 2 at 2.92 Å, the nearest two 180° apart) [AgS₄ square, uneven bonds]", "As": "3 S (1 at 2.22 and 2 at 2.28 Å) [AsS₃ trigonal pyramid]", "S1": "1 As at 2.22 Å and 2 Ag at 2.42 Å", "S2": "1 S at 2.09 Å, 1 As at 2.28 Å (S–S–As 106°) and 1 Ag at 2.92 Å"}, "shortest_distances_of_other_pairs_Å": {"Ag–Ag": 3.5}, "lowest_mixture_of_other_formulas": [{"formula": "AgAsS2", "space_group": "R-3", "share_of_atoms": 0.8, "formation_energy_eV_per_atom": -0.178, "structure_is_from": "the Materials Project"}, {"formula": "S", "share_of_atoms": 0.2}], "energy_above_that_mixture_meV_per_atom": 133}, "structure": {"cell": {"a": 11.122, "b": 6.992, "c": 6.248}, "sites": [["Ag", "4a", 0, 0, 0], ["As", "4c", 0.1878, 0.25, 0.4345], ["S", "4c", 0.1427, 0.25, 0.0878], ["S", "8d", 0.0874, 0.5112, 0.5598]], "relaxed_in": "r²SCAN+rVV10", "before_relaxation": {"source": "a calculated one from the Alexandria database", "space_group": "Pnma", "cell": {"a": 12.005, "b": 7.33, "c": 6.483}, "sites": [["Ag", "4a", 0, 0, 0], ["As", "4c", 0.1702, 0.25, 0.4278], ["S", "4c", 0.1252, 0.25, 0.0914], ["S", "8d", 0.0796, 0.5002, 0.5636]]}}, "notes_on_the_results": {"notes": ["Through its 4 S, Ag shares corners with 2 Ag (Ag–S–Ag 92°) and 4 As. Through its 3 S, As shares corners with 4 Ag.", "The strongest bonds, judged by their lengths, form layers, and the shortest contact between those is S–S at 3.44 Å.", "Another structure of this formula, one built by analogy in space group C2/m, lies 30 meV per atom below the crystal. That structure has a formation energy of −0.040 eV per atom and 21.9 Å³ per atom, and is listed with 10 atoms in its primitive cell. On its own mesh of k-points, that structure's gap is 1.2 eV in r²SCAN+rVV10.", "No moments survive from a start with parallel spins.", "The band gap is indirect, from a point near k = (0, 0, 0.28) to a point near k = (0, 0.11, 0.2). At their nearest, the two edges' k-points lie 0.13 Å⁻¹ apart. The least direct gap lies at a point near k = (0, 0, 0.22). Here k is in the reciprocal axes of the conventional cell."]}, "run_times": {"relaxation_and_ground_state": ["The learned potential PET-MAD, first guess at the structure, which DFT may not use (20 atoms): 14 s on 4 vCPUs (AMD EPYC).", "r²SCAN+rVV10 single point (20 atoms, 18 k-points, spin-polarised): 20 s on 4 vCPUs (AMD EPYC).", "r²SCAN+rVV10 relaxation, 2 runs (20 atoms): 13 s (90 k-points, 2 steps) and 19 s (18 k-points, 11 steps) on 16 vCPUs (AMD EPYC).", "r²SCAN+rVV10 single point with band energies, 3 runs (20 atoms, 24 k-points): from 8 s (bands at 22 k-points) to 14 s (bands at 27 k-points) on 16 vCPUs (AMD EPYC), summing to 35 s.", "Together these used 20 vCPU-minutes."]}}